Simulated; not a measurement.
{"step": "CH3CH(CH3)OH* → CH3CH(CH2)OH* + H*", "covered_by": "PF3*, 3 in the cell, or 3.0 a nm²", "face": "Rh(111)", "about": "Part of a network of reactions for the thermal atomic layer deposition of Rh on itself. The slab was cut from the crystal at rev-vdW-DF2's lattice (a = 3.811 Å), and is 6.6 Å thick, with its lowest 50% of atoms held. In rev-vdW-DF2's tests of this slab with Cl, CO and an adatom, a finer k-mesh than the energies' moved an energy of adsorption by up to 0.01 eV (0.6%), a wider cell (where the site was the same) by 0.04 eV (2.1%), and more held layers by 0.06 eV (3.0%), where the percentages are of those energies' mean size. The clean slab has no moment in rev-vdW-DF2, but r²SCAN+rVV10 has a magnetic state that is 3 meV an atom lower, which isn't used.", "method": "Plane-wave PAW DFT in our DFT code. rev-vdW-DF2 made the structures and vibrations, from starts that learned potentials proposed, and r²SCAN+rVV10, optB88-vdW and RPBE are single points on those structures. optB88-vdW is close kin to rev-vdW-DF2, so their agreement shows little. RPBE has no dispersion, so it binds large fragments too weakly, to the slab and to each other. A star marks what is adsorbed. Energies are electronic, with no zero-point energy unless they say so. PET-MAD ran with D3 dispersion. The slab is Rh64, with its lowest 32 atoms held, in a cell of 1.01 nm² by 25 Å, with a dipole correction. Its k-mesh is 2×2 shifted for structures and 3×3 shifted for energies, which are extrapolated from a Gaussian smearing of 0.2 eV. Each energy had a search for lower electronic states. rev-vdW-DF2's also tested for a magnet, and the other methods have spin only where it found one. In a bond or a structure the slab's atoms are marked (s) and the layer's (l), and z is from the slab's highest atom under the layer alone. Atoms count as bonded within 1.22 times the sum of their covalent radii plus 0.1 Å, and hollows of different stacking aren't told apart. Wavenumbers are with the slab held still, so by the reduced mass the stretch of a bond to one of its atoms is too low, by up to about half where that atom is much the lighter. The layer is held still too, so the stretch of a heavy atom's bond to one of its light atoms can be several times too low. The layer's copies are spectators, and whatever the equation names is added to them. Every structure has that same count, which stay whole on the slab but are arranged anew, and its energy is taken against the layer alone, as its own search arranged it, which needn't be the lowest way. What is added can squeeze the spectators into the rest of a small cell, which can cost more than on a wide face at this coverage. Only a metal atom that is added, bare or in a complex, may bond to spectators, and not if one of its ligands is their like. Any other bond to one counts as another species, and so as another step. Whether such a layer would form, or last at a process's temperature, isn't tested here. Each reactant and product is at its lowest found, in a cell of its own with the whole layer.", "the_layer_alone_in_rev-vdW-DF2": {"copies_by_their_bonds": {"P to 1 Rh": 3}}, "search": "The learned potential PET-MAD began 18 scans and 40 guesses with the bonds half made, tried tops in 64 further arrangements of the spectators, and refined the lowest. DFT tried 3 of its lowest paths, and a lower one may exist. Moves between sites, of the spectators too, are taken to be faster than the step.", "known_errors": ["Against 15 barriers of small molecules on Ru, Rh, Ir and NiAl, derived from measurements (three are those of functionals that match molecular beams, one of them RPBE), the mean absolute error was 0.41 eV (46% of the mean size) in rev-vdW-DF2, 0.50 (55%) in r²SCAN+rVV10, 0.35 (39%) in optB88-vdW and 0.16 (18%) in RPBE. On average rev-vdW-DF2 put the 7 from the gas 0.56 eV (77%) too low, the 5 splittings on the surface 0.29 eV (31%) too low and the 3 recombinations 0.28 eV (22%) too high. In rev-vdW-DF2, 29 differences between them of over 0.2 eV (0.87 on average) were 58% off, and 86% had the right sign. So rev-vdW-DF2 missed our pass mark (0.2 eV and 25%, with differences under 50% off and 85% right in sign). RPBE met it. Trends between faces are barely tested. No measured case had a halogen, a precursor or a large ligand, or was on Mo or a silicide.", "That check is of clean faces. Among spectators only two values were checked, water's binding among O on Ru and CO's barrier to burning among O on Rh (with 0.44 of a layer, against the measured 0.5), and the mean absolute error was 0.18 eV (20% of the mean size) in rev-vdW-DF2, 0.33 (37%) in r²SCAN+rVV10, 0.18 (21%) in optB88-vdW and 0.27 (30%) in RPBE. These are too few for a pass.", "A lower arrangement may exist. A fragment that is no step's reactant has seldom had such a start.", "Of 161 random states and tops on covered faces, a search twice as long from another seed found one lower by over 0.1 eV for 29 (18%), by 1.12 eV at most, and only a higher one for 25. It found one for 1 of the 2 that had none.", "In 14 random cases with no spin in the narrower cells, VASP's r²SCAN+rVV10 gave the saddles' heights over their two ends within 0.008 eV of this program's on average (1.0% of their mean size), and 0.04 eV at worst."], "outcome": "The top is a saddle that was converged on DFT's forces, with a negative curvature along its mode. DFT relaxations from its two sides gave the structures before and after it. Those could stop at 0.05 eV/Å, so either may be a shelf and no true minimum.", "top_above_the_reactants_eV": {"covered": {"rev-vdW-DF2": 0.76, "r²SCAN+rVV10": 0.74, "optB88-vdW": 0.91, "RPBE": 1.16, "range": "0.42 eV, 47% of their mean size (0.17 eV without RPBE)"}, "clean": {"rev-vdW-DF2": 0.68, "r²SCAN+rVV10": 0.63, "optB88-vdW": 0.78, "RPBE": 0.92}}, "top_above_the_free_molecule_eV": {"covered": {"rev-vdW-DF2": -0.23, "r²SCAN+rVV10": -0.46, "optB88-vdW": -0.23, "RPBE": 1.25, "range": "1.71 eV, 315% of their mean size (0.23 eV without RPBE)", "signs": "differ, but only by RPBE's"}, "clean": {"rev-vdW-DF2": -0.15, "r²SCAN+rVV10": -0.4, "optB88-vdW": -0.11, "RPBE": 0.98}}, "rise_of_the_top_from_the_clean_face_eV": {"rev-vdW-DF2": -0.08, "r²SCAN+rVV10": -0.05, "optB88-vdW": -0.12, "RPBE": 0.27, "range": "0.39 eV, 300% of their mean size (0.07 eV without RPBE)", "signs": "differ, but only by RPBE's"}, "rates": {"about": "By transition-state theory, at kT/h over the highest in free energy of the top and the two sides, with no tunnelling, diffusion or count of equivalent paths. Where two fragments meet, a constant is per site, and is to be multiplied by both coverages. The adsorbate's atoms vibrate harmonically on a rigid slab, with imaginary modes and those under 50 cm⁻¹ raised to that, which understates the entropy of what is loosely bound. They leave out the layer's own vibrations and the entropy of its arrangements. The products apart have no energy here, so no rise to them is counted.", "°C": [200, 300, 400], "forward": {"rev-vdW-DF2_zero_point_change_to_the_top_eV": -0.14, "rev-vdW-DF2_prefactor_over_the_top_at_300_°C_per_s": "5.6e+11", "log10_rate_constant_per_s": {"rev-vdW-DF2": [5.2, 6.3, 7.2], "r²SCAN+rVV10": [5.4, 6.5, 7.3], "optB88-vdW": [3.6, 5.0, 6.0], "RPBE": [0.9, 2.8, 4.2], "range": [4.5, 3.7, 3.1], "range_without_RPBE": [1.8, 1.5, 1.3]}}, "from_the_gas": {"about": "Of an ideal gas that is trapped at every collision, and then either leaves or takes this step, on 15 sites a nm². It assumes a free way to where the path begins, which may be a ready hole in the layer, so the real chance may be orders of magnitude lower.", "collisions_per_site_and_s_at_10_Pa": [10000.0, 9500.0, 8700.0], "log10_chance_per_collision_if_the_way_in_is_free": {"rev-vdW-DF2": [-1.6, -2.1, -2.4], "r²SCAN+rVV10": [-0.1, -0.4, -0.8], "optB88-vdW": [-1.6, -2.1, -2.4], "RPBE": [-17.3, -15.1, -13.5], "range": [17.2, 14.7, 12.7], "range_without_RPBE": [1.5, 1.7, 1.6]}}}, "in_rev-vdW-DF2": {"apart": {"CH3CH(CH3)OH*": "O to 1 Rh", "H*": "H to 3 Rh"}, "along_the_path": {"before": {"eV_against_the_top_on_the_structures_mesh": -0.63, "parting_C1–H4_Å": 1.11, "bonded": "O to 1 Rh"}, "top": {"eV_against_the_top_on_the_structures_mesh": 0.0, "parting_C1–H4_Å": 1.52, "bonded": "C to 1 Rh; H to 1 Rh; O to 1 Rh"}, "after": {"eV_against_the_top_on_the_structures_mesh": -0.56, "parting_C1–H4_Å": 2.46, "bonded": "C to 1 Rh; H to 3 Rh; O to 1 Rh"}}, "at_the_top": {"bonds_to_the_slab_Å": {"C1–Rh(s)": [2.25], "H4–Rh(s)": [1.66], "O11–Rh(s)": [2.19]}, "own_bonds_Å": {"C1–C5": 1.51, "C5–C7": 1.52, "C5–O11": 1.46}, "bader_charge_e": 0.12, "bader_charges_e": {"C1": -0.13, "C5": 0.45, "C7": 0.02, "O11": -1.04}, "work_function_eV": {"the_layer_alone": 5.61, "with_it": 5.03}, "wavenumbers_cm-1": "923i 52 104 146 155 205 247 257 409 440 478 562 649 736 799 911 950 1035 1080 1098 1167 1236 1287 1331 1356 1391 1435 1439 1719 2763 2941 2945 3008 3014 3026 3464", "to_the_nearest_spectators_Å": ["H12–F(l) 1.87", "H2–F(l) 2.67", "H6–P(l) 3.33"], "structure_Å": "C1 0.00 0.00 2.19; H2 0.66 -0.62 2.82; H3 -1.02 -0.40 2.30; H4 1.07 -0.32 1.16; C5 0.07 1.45 2.61; H6 -0.78 2.01 2.17; C7 0.08 1.65 4.12; H8 0.11 2.71 4.38; H9 -0.84 1.22 4.55; H10 0.94 1.14 4.57; O11 1.30 2.01 2.05; H12 1.49 2.90 2.43; Rh(s) -0.07 -0.19 -0.04; Rh(s) 1.31 2.17 -0.14; F(l) 2.33 4.51 2.88; F(l) 2.65 -2.40 2.94; P(l) -4.11 2.15 2.14"}}, "doubts": ["The barrier to getting through the layer from the gas has no estimate here, and may be what limits this step."], "run_times": ["a search for a fragment's layers with the learned potential PET-MAD (96 atoms): 1,648 s on 16 vCPUs (AMD EPYC).", "anneals by molecular dynamics, and relaxations with a learned potential, and not DFT (76 atoms): 96 s on one shared H100.", "relaxations with a learned potential, and not DFT (76 atoms): 1 s on one shared H100.", "rev-vdW-DF2 relaxation of a slab in our DFT code, 4 runs (76 atoms): 60 to 144 s each on 16 vCPUs (AMD EPYC).", "rev-vdW-DF2 single point on a slab in our DFT code, with a search for lower electronic states, 4 runs (76 to 88 atoms): 34 to 505 s each on 16 vCPUs (AMD EPYC).", "a search for a fragment's poses with the learned potential PET-MAD (76 atoms): 473 s on 16 vCPUs (AMD EPYC).", "a search for a step's saddles with the learned potential PET-MAD, 2 runs (76 to 88 atoms): 630 to 781 s each on 16 vCPUs (AMD EPYC).", "a search for a fragment's poses among spectators with the learned potential PET-MAD (88 atoms): 319 s on 16 vCPUs (AMD EPYC).", "rev-vdW-DF2 search for a saddle and its ends in our DFT code, with the learned potential PET-MAD choosing the steps (88 atoms): 1,332 s on 16 vCPUs (AMD EPYC).", "r²SCAN+rVV10 single point on a slab in our DFT code, with a search for lower electronic states, 2 runs (76 to 88 atoms): 227 to 332 s each on 16 vCPUs (AMD EPYC).", "optB88-vdW single point on a slab in our DFT code, with a search for lower electronic states, 2 runs (76 to 88 atoms): 75 to 82 s each on 16 vCPUs (AMD EPYC).", "RPBE single point on a slab in our DFT code, with a search for lower electronic states, 2 runs (76 to 88 atoms): 60 to 98 s each on 16 vCPUs (AMD EPYC).", "rev-vdW-DF2 force constants of an adsorbate by finite differences in our DFT code, 2 runs (88 atoms): 968 to 1,267 s each on 16 vCPUs (AMD EPYC)."]}